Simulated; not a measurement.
{"formula": "Co5Pt", "space_group": "Cm", "property": "Bader charges", "method": {"name": "r²SCAN, with Bader's analysis of the density", "program": "our DFT code", "known_error": "In our tests on over 100 crystals, our DFT code's and VASP's mean charges of an element differed by 0.01 e in the median, and by about 0.3 e at most, in perchlorates, where our DFT code's match a calculation with all the electrons."}, "notes": ["Sites are numbered by element in the order of the structure's list, and are given only where an element's atoms differ by 0.05 e or more.", "A Bader charge is not an oxidation state: in a salt it's usually smaller, and in an alloy it also counts how the atoms share the space.", "Our own script averages the atoms' charges, and gives any maximum of the density on a bond between two like atoms of a non-metal or metalloid to those atoms.", "Electrons between the atoms, as in an electride, count as an atom's unless the density has a maximum there.", "The values leave out spin–orbit coupling.", "The remaining notes are on the crystal's structure and ground state.", "r²SCAN puts the magnetic metals Cr, Fe and Co too low in energy beside many of their compounds, so one that has been made can seem unstable, most of all where that element is among its competing phases.", "r²SCAN can give a metal moments that are too large, or that the real one lacks, and can choose the wrong order."], "caution": "The crystal's structure or ground state is in some doubt; see the notes after the results.", "values": {"mean_charges_e": {"Co": 0.15, "Pt": -0.73}, "charges_of_unlike_sites_e": {"Co1": 0.23, "Co2": 0.13, "Co3": 0.15, "Co4": 0.13, "Co5": 0.1}, "mean_basin_volumes_Å3": {"Co": 10.7, "Pt": 16.3}}, "structure": {"cell": {"a": 9.284, "b": 2.608, "c": 5.965, "beta": 105.33}, "sites": [["Co", "2a", 0, 0, 0], ["Co", "2a", 0.0505, 0, 0.5781], ["Co", "2a", 0.3425, 0, 0.6477], ["Co", "2a", 0.3896, 0, 0.2693], ["Co", "2a", 0.6693, 0, 0.3303], ["Pt", "2a", 0.718, 0, 0.9218]], "relaxed_in": "r²SCAN", "starting_structure": "a calculated one from the Alexandria database"}, "ground_state": {"method": "r²SCAN", "program": "our DFT code", "energy_above_hull_meV_per_atom": 66, "magnetic_order": "ferromagnetic"}, "notes_on_the_results": {"notes": ["The remaining notes are on the crystal's structure and ground state.", "The search of magnetic orders also led to another form, with space group Cm and 11.80 Å³ per atom, which is 11 meV per atom lower.", "Another structure of this formula, one from Alexandria in space group P-62m, lies 20 meV per atom below the crystal."]}, "run_times": {"this_property": ["Our DFT code, r²SCAN single point with Bader charges (6 atoms, 1,500 k-points, spin-polarised): 1.8 min on 16 vCPUs (AMD EPYC)."]}}